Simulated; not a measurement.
{"formula": "Pd8Pt2Ga", "space_group": "C2/m", "property": "plasma frequency and Fermi velocity", "method": {"name": "r²SCAN", "program": "The DFT code and BoltzTraP2 26.3.1", "known_error": "In our tests on 28 metals, its plasma frequencies missed the measured ones by 13% in the median and were mostly too high, most of all in the magnets Fe and FeSn, at 1.7 and 2.6 times the measured."}, "notes": ["The sums over the Fermi surface are at 300 K, without spin–orbit coupling. The plasma frequency is Drude's, unscreened. All electrons are taken to have one mean free path λ, which isn't calculated. Correlations that make electrons heavier are left out."], "caution": "Some of these results are doubtful; see the notes after them.", "structure": {"cell": {"a": 14.055, "b": 3.919, "c": 6.141, "beta": 105.14}, "sites": [["Pd", "4i", 0.0893, 0, 0.4444], ["Pd", "4i", 0.1802, 0, 0.9077], ["Pd", "4i", 0.366, 0, 0.8251], ["Pd", "4i", 0.4557, 0, 0.2699], ["Pt", "4i", 0.2751, 0, 0.3679], ["Ga", "2a", 0, 0, 0]], "relaxed_in": "r²SCAN", "starting_structure": "a calculated one from the Alexandria database"}, "values": {"plasma_frequency_eV": 3.95, "rms_fermi_velocity_1e5_m_per_s": 2.64, "resistivity_times_mean_free_path_1e-16_ohm_m2": 10.4, "lowest_plasma_frequency_eV": 3.66, "highest_plasma_frequency_eV": 4.16, "resistivity_times_mean_free_path_along_best_axis_1e-16_ohm_m2": 9.22, "resistivity_times_mean_free_path_along_worst_axis_1e-16_ohm_m2": 12.0}, "ground_state": {"method": "r²SCAN", "program": "dft", "energy_above_hull_meV_per_atom": 10, "magnetic_order": "none"}, "notes_on_the_results": {"notes": ["The plasma frequency is 4.16 eV along b, 4.00 at 11° from the normal to the ab plane and 3.66 at 11° from a, with a root mean square of 3.95. On their own k-mesh, these sums have 1.27 states per eV and atom at the Fermi level.", "The resistivity times λ is 9.22 × 10⁻¹⁶ Ω m² along b, 10.4 at 14° from the normal to the ab plane and 12.0 at 14° from a, with a harmonic mean of 10.4.", "A check of the slopes at some points suggests that the interpolation makes the plasma frequency about 4% too low."]}, "run_times": {"this_property": ["r²SCAN single point with band energies, 40 runs (11 atoms, 315 k-points): from 14 s (bands at 128 k-points) to 37 s (bands at 886 k-points) on 16 vCPUs (AMD EPYC), summing to 17 min.", "BoltzTraP2, band interpolation and Boltzmann transport, 4 runs (11 atoms, 9 bands): from 6 s (128 irreducible k-points) to 60 s (2,740 irreducible k-points) on 4 vCPUs (AMD EPYC), summing to 88 s.", "BoltzTraP2, band interpolation and Boltzmann transport, 2 runs (11 atoms, 9 bands): 2.5 min (7,352 irreducible k-points) and 17 min (15,940 irreducible k-points) on 32 vCPUs (AMD EPYC).", "Together these used 15 vCPU-hours."]}}